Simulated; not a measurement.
{"formula": "CdZnTeSe", "space_group": "R3m", "property": "dielectric response", "method": {"name": "r²SCAN perturbation theory for the field, and r²SCAN+rVV10 finite displacements for the vibrations, at 0 K", "program": "dft", "known_error": "In our tests against measurements, in r²SCAN, electronic permittivities of main-group and closed-shell compounds were typically 4% too high (65 crystals), and static ones under 20 were 4% off (85, mostly measured at room temperature)."}, "notes": ["In our tests on crystals that have gaps under 1.5 eV and no Pb or Bi, the electronic permittivity was up to 40% off.", "The indices and the reflectance, at normal incidence, hold well below the gap and above the vibrations, and the polarisability is by Clausius and Mossotti's relation. A single permittivity is a mean over directions, and the single index and the reflectance follow from the mean electronic permittivity. The principal indices are listed lowest first, and the birefringence is their spread.", "Tensors have x along a and y in the plane of a and b, and a Born tensor is that of the atom at its site's listed position, with a row for each direction of the field.", "The listed frequencies are harmonic, at Γ and transverse, with each degenerate set given once. Stability away from Γ wasn't calculated.", "The static permittivity is for a cell that keeps its shape, so it leaves out any part from a piezoelectric strain.", "The values leave out spin–orbit coupling.", "The remaining notes are on the crystal's structure and ground state.", "Without spin–orbit coupling, a narrow gap in r²SCAN+rVV10 of a compound of Sb, Te, Hg or Tl can be too wide as well as too narrow.", "With spin–orbit coupling a gap in r²SCAN+rVV10 is usually too narrow, so it needn't be nearer the real one than the gap without."], "caution": "Some of these results are doubtful; see the notes after them.", "values": {"static_permittivity": 10.1, "electronic_permittivity": 7.12, "ionic_permittivity": 2.99, "refractive_index": 2.67, "principal_refractive_indices": [2.667, 2.667, 2.671], "birefringence": 0.004, "reflectance_below_the_gap": 0.207, "electronic_polarisability_Å3_per_formula_unit": 18.1, "static_permittivity_tensor": [[10.1, 0, 0], [0, 10.1, 0], [0, 0, 10.2]], "electronic_permittivity_tensor": [[7.11, 0, 0], [0, 7.11, 0], [0, 0, 7.13]], "born_charges_e": [{"site": "Cd", "mean": 2.24, "tensor": [[2.2, 0, 0], [0, 2.2, 0], [0, 0, 2.32]]}, {"site": "Zn", "mean": 2.04, "tensor": [[2.07, 0, 0], [0, 2.07, 0], [0, 0, 1.99]]}, {"site": "Te", "mean": -1.97, "tensor": [[-2.04, 0, 0], [0, -2.04, 0], [0, 0, -1.82]]}, {"site": "Se", "mean": -2.31, "tensor": [[-2.22, 0, 0], [0, -2.22, 0], [0, 0, -2.49]]}], "infrared_active_frequencies_cm-1": [38, 134, 153, 173, 177, 209], "permittivity_that_each_adds": [0.04, 0.23, 0.35, 1.46, 0.49, 0.43], "other_optical_frequencies_cm-1": [], "highest_polar_longitudinal_frequency_cm-1": 230}, "structure": {"cell": {"a": 4.308, "c": 21.078}, "sites": [["Cd", "3a", 0, 0, 0], ["Zn", "3a", 0, 0, 0.4918], ["Te", "3a", 0, 0, 0.8666], ["Se", "3a", 0, 0, 0.3761]], "relaxed_in": "r²SCAN+rVV10", "starting_structure": "a calculated one from the Alexandria database"}, "ground_state": {"method": "r²SCAN+rVV10", "program": "dft", "energy_above_hull_meV_per_atom": 32, "magnetic_order": "none"}, "notes_on_the_results": {"notes": ["The least direct gap is only 1.18 eV in r²SCAN, whose gaps are usually too narrow, so the electronic permittivity and the figures that follow from it may be too large. In our tests r²SCAN's ε∞ was 7% above measurement in GaAs, but 29% in Cu₂O, whose band edge has d states.", "Of the 2.99 that the ions add to the mean permittivity, 1.46 comes from the vibration at 173 cm⁻¹ (kinetic energy 60% Se and 35% Cd), 0.49 from that at 177 cm⁻¹ (60% Zn and 34% Te) and 0.43 from that at 209 cm⁻¹ (52% Zn and 48% Se). The lowest vibration that adds 0.1 or more is at 134 cm⁻¹ (51% Cd, 26% Se and 22% Zn), and adds 0.23. The polar vibrations' mean frequency, weighted by what each adds and taken over inverse squares, is 170 cm⁻¹. That leaves out those under 134 cm⁻¹, which together add only 0.04.", "The lowest optical vibration's kinetic energy is 34% Cd, 31% Te, 18% Zn and 16% Se, and the highest one's 52% Zn and 48% Se."]}, "run_times": {"this_property": ["r²SCAN+rVV10 finite-difference Γ-point phonons with their ground state (4 atoms, 196 k-points): 38 s on 16 vCPUs (Intel Xeon).", "r²SCAN DFPT permittivity and Born charges with their ground state (4 atoms, 196 k-points, 784-point k-mesh for the density and further k-points of its own for the field's response): 2.0 min on 4 vCPUs (AMD EPYC).", "Together these used 18 vCPU-minutes."]}}